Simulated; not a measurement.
{"formula": "AlNbO4", "space_group": "C2/m", "property": "electric field gradients and quadrupole couplings", "method": {"name": "r²SCAN", "program": "dft", "known_error": "In our tests on 74 crystals, 83 quadrupole couplings of various elements lay typically 10% from the measured ones, and within 25% four times in five, though small ones can be far off."}, "notes": ["The gradients are for atoms at rest. Vzz is the tensor's principal value of largest size. A coupling is the size of eQVzz/h, for the isotope's tabulated quadrupole moment Q (Stone, IAEA, INDC(NDS)-0833, 2021). A site's number counts its element's sites in the structure's order.", "The remaining notes are on the crystal's structure and ground state.", "In a wide-gap oxide of Ti, V, Nb, Ta, Mo or W, the gap in r²SCAN is typically 0 to 15% below the measured edge of absorption, by our tests."], "caution": "Some of these results are doubtful; see the notes after them.", "values": {"sites": {"Al": {"Vzz_1e21_V_per_m2": -0.48, "asymmetry": 0.14, "Vzz_axis": "towards a neighbouring O", "isotope": "27Al", "quadrupole_coupling_size_MHz": 1.71, "highest_NQR_line_MHz": 0.512}, "Nb": {"Vzz_1e21_V_per_m2": 1.89, "asymmetry": 0.73, "isotope": "93Nb", "quadrupole_coupling_size_MHz": 14.6, "highest_NQR_line_MHz": 2.32}, "O1": {"Vzz_1e21_V_per_m2": 2.39, "asymmetry": 0.79, "isotope": "17O", "quadrupole_coupling_size_MHz": 1.48, "highest_NQR_line_MHz": 0.405}, "O2": {"Vzz_1e21_V_per_m2": 1.06, "asymmetry": 0.29, "isotope": "17O", "quadrupole_coupling_size_MHz": 0.659, "highest_NQR_line_MHz": 0.194}, "O3": {"Vzz_1e21_V_per_m2": -1.61, "asymmetry": 0.19, "isotope": "17O", "quadrupole_coupling_size_MHz": 0.998, "highest_NQR_line_MHz": 0.297}, "O4": {"Vzz_1e21_V_per_m2": 4.21, "asymmetry": 0.88, "isotope": "17O", "quadrupole_coupling_size_MHz": 2.61, "highest_NQR_line_MHz": 0.704}}}, "structure": {"cell": {"a": 12.135, "b": 3.766, "c": 6.482, "beta": 107.76}, "sites": [["Al", "4i", 0.2021, 0, 0.3235], ["Nb", "4i", 0.1047, 0, 0.7369], ["O", "4i", 0.0572, 0, 0.3624], ["O", "4i", 0.1409, 0, 0.0265], ["O", "4i", 0.2631, 0, 0.6417], ["O", "4i", 0.3576, 0, 0.2965]], "relaxed_in": "r²SCAN", "starting_structure": "a calculated one from the Materials Project"}, "ground_state": {"method": "r²SCAN", "program": "dft", "energy_above_hull_meV_per_atom": 0, "magnetic_order": "none"}, "notes_on_the_results": {"notes": ["By Löwdin's projections, Al's p orbital along the axis of Vzz holds 0.43 electrons, and the two across it 0.42 each on average. These counts move charge from anions to cations, so they compare only between sites with like neighbours, and to about 0.03 electron. So small an imbalance says little about the gradient.", "Where the asymmetry is near 1, Vzz's sign and axis say little."]}, "run_times": {"this_property": ["r²SCAN single point with electric field gradients (12 atoms, 288 k-points): 24 s on 4 vCPUs (Intel Xeon).", "r²SCAN single point (12 atoms, 288 k-points): 12 s on 4 vCPUs (AMD EPYC).", "Together these used 2.4 vCPU-minutes."]}}